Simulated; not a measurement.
{"formula": "CrFe14Zn", "space_group": "Cmmm", "property": "relaxed structure and formation energy", "method": {"name": "r²SCAN", "program": "dft", "known_error": "On magnetic metals in our tests, it missed measured formation enthalpies by 0.08 eV per atom and volumes by 2% on average. Its competing phases and elements may have used any of our builds. Put on one zero, their energies agreed within 0.13 meV per atom in nine of ten, but about one magnetic run in fifty ended in another state."}, "notes": ["A learned potential took the relaxation's first steps, and DFT finished it. No distortion of lower symmetry was looked for, except any that an order of spins or orbitals brings, so the crystal may be unstable against one.", "The hull is built from a list of measured and predicted phases of these elements, in the same method. Most of those were relaxed by a learned potential and then loosely by DFT, which in a few left the potential's cell as it was.", "In our tests the cohesive energies of 22 transition metals missed by 0.4 eV per atom on average, and a compound carries its elements' errors in proportion.", "The states at the Fermi level are averaged over about 0.1 eV.", "A label such as Fe1 counts that element's sites, in the structure's order.", "Our list of phases has no other structure of this formula, so none was compared.", "r²SCAN puts the magnetic metals Cr, Fe and Co too low in energy beside many of their compounds, so one that has been made can seem unstable, most of all where that element is among its competing phases. In our tests, the formation energies of CoSb, Co₂P, Zr₂Co, HfCo₂, FeGe, FeSi and Cr₃Si lay about 0.1 to 0.2 eV per atom above measured ones, but those of Pt's alloys with Cr or Fe (CrPt₃, FePt, FePt₃ and Fe₃Pt) lay about as far below.", "r²SCAN can give a metal moments that are too large, or that the real one lacks, and can choose the wrong order."], "structure": {"cell": {"a": 5.847, "b": 8.067, "c": 8.067}, "sites": [["Cr", "2a", 0, 0, 0], ["Fe", "2c", 0.5, 0, 0.5], ["Fe", "2d", 0, 0, 0.5], ["Fe", "4e", 0.25, 0.25, 0], ["Fe", "4f", 0.25, 0.25, 0.5], ["Fe", "8n", 0, 0.2512, 0.2491], ["Fe", "8o", 0.2497, 0, 0.2542], ["Zn", "2b", 0.5, 0, 0]], "relaxed_in": "r²SCAN", "before_relaxation": {"source": "a calculated one from the Alexandria database", "space_group": "Cmmm", "cell": {"a": 5.78, "b": 8.041, "c": 8.021}, "sites": [["Cr", "2a", 0, 0, 0], ["Fe", "2c", 0.5, 0, 0.5], ["Fe", "2d", 0, 0, 0.5], ["Fe", "4e", 0.25, 0.25, 0], ["Fe", "4f", 0.25, 0.25, 0.5], ["Fe", "8n", 0, 0.2518, 0.2491], ["Fe", "8o", 0.2467, 0, 0.2525], ["Zn", "2b", 0.5, 0, 0]]}}, "values": {"formation_energy_eV_per_atom": 0.024, "energy_above_hull_meV_per_atom": 35, "cohesive_energy_eV_per_atom": 4.37, "band_gap_eV": 0.0, "states_at_fermi_level_per_eV_per_atom": 0.53, "unenhanced_sommerfeld_coefficient_mJ_per_K2_per_mol_of_atoms": 1.25, "density_g_per_cm3": 7.85, "volume_Å3_per_atom": 11.89, "magnetic_order": "ferrimagnetic", "kind_of_order_is_decided_in_this_method": true, "net_moment_μB_per_formula_unit": 33.48, "dimensions_of_bonding": 3, "is_polar": false, "nearest_neighbours_Å": {"Fe–Fe": 2.46, "Cr–Fe": 2.49, "Fe–Zn": 2.49}, "neighbours": {"Cr": "12 Fe (4 at 2.49, 4 at 2.52 and 4 at 2.85 Å) and 2 Zn at 2.92 Å", "Fe1, Fe2 and Fe4": "14 Fe (8 at 2.46 to 2.50 and 6 at 2.83 to 2.92 Å)", "Fe3": "10 Fe (4 at 2.48, 4 at 2.88 and 2 at 2.92 Å), 2 Cr at 2.49 Å and 2 Zn at 2.49 Å", "Fe5": "12 Fe (8 at 2.48 to 2.50 and 4 at 2.85 to 2.92 Å), 1 Zn at 2.84 Å and 1 Cr at 2.85 Å", "Fe6": "12 Fe (6 at 2.46 to 2.50 and 6 at 2.83 to 2.93 Å), 1 Cr at 2.52 Å and 1 Zn at 2.52 Å", "Zn": "12 Fe (4 at 2.49, 4 at 2.52 and 4 at 2.84 Å) and 2 Cr at 2.92 Å"}, "lowest_mixture_of_other_formulas": [{"formula": "Fe", "share_of_atoms": 0.875}, {"formula": "CrZn2", "space_group": "P6_3/mmc", "share_of_atoms": 0.094, "formation_energy_eV_per_atom": -0.114, "structure_is_by_analogy": true}, {"formula": "Cr", "share_of_atoms": 0.031}], "energy_above_that_mixture_meV_per_atom": 35}, "notes_on_the_results": {"notes": ["The formation energy is relative to antiferromagnetic bcc Cr, ferromagnetic bcc Fe and hcp Zn."]}, "run_times": {"relaxation_and_ground_state": ["The learned potential PET-OMat, first guess at the structure, which DFT may not use (16 atoms): 8 s on 4 vCPUs (AMD EPYC).", "r²SCAN single point (16 atoms, 48 k-points, spin-polarised): 2.0 min on 4 vCPUs (Intel Xeon).", "r²SCAN single point, 2 runs (16 atoms, 180 k-points, spin-polarised, light settings): 31 s to 8.7 min each on 16 vCPUs.", "r²SCAN relaxation, 3 runs (16 atoms, spin-polarised): from 23 s (240 k-points, 7 steps) to 3.0 min (240 k-points, 20 steps) on 16 vCPUs, summing to 3.9 min.", "r²SCAN single point (16 atoms, 180 k-points, light settings): 26 s on 4 vCPUs (Intel Xeon).", "r²SCAN single point, 86 runs (16 atoms, spin-polarised): from 7 s to 2.3 min (both of those: 180 k-points, light settings) on 16 vCPUs, summing to 45 min.", "r²SCAN single point (16 atoms, 180 k-points, spin-polarised, light settings): 47 s on 32 vCPUs (Intel Xeon).", "r²SCAN single point with band energies (16 atoms, 1,152 k-points, bands at 193 k-points, spin-polarised): 2.3 min on 16 vCPUs (Intel Xeon).", "Together these used 17 vCPU-hours."]}}